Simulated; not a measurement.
{"formula": "MgSO4", "space_group": "F-43m", "property": "band gap under pressure", "method": {"name": "r²SCAN, from cells of slightly less and more volume with the shape and atoms relaxed, at 0 K", "program": "dft", "known_error": "In our tests of r²SCAN on nine mostly stiff crystals without moments, the gap's dE/d ln V was on average 1.0 eV from the measured one and its dE/dP 7 meV per GPa, though a soft crystal's error per GPa can be many times that."}, "notes": ["The remaining notes are on the crystal's structure and ground state.", "The gap in r²SCAN is typically 20 to 30% too narrow, by our tests."], "structure": {"cell": {"a": 7.804}, "sites": [["Mg", "4a", 0, 0, 0], ["S", "4c", 0.25, 0.25, 0.25], ["O", "16e", 0.1416, 0.1416, 0.1416]], "relaxed_in": "r²SCAN", "starting_structure": "a calculated one from the Open Quantum Materials Database"}, "values": {"gap_slope_with_pressure_meV_per_GPa": 47.2, "gap_slope_with_log_volume_eV": -3.19, "least_direct_gap_slope_with_log_volume_eV": -3.2, "hydrostatic_bulk_modulus_GPa": 67.7}, "measured": ["Measured on MgSO4 (Cmcm): bulk modulus 64.11 GPa (neutron powder diffraction to 6.4 GPa at room temperature)."], "ground_state": {"method": "r²SCAN", "program": "dft", "energy_above_hull_meV_per_atom": 79, "band_gap_eV": 6.06, "magnetic_order": "none"}, "notes_on_the_results": {"notes": ["With 2% less and more volume (steps of 0.02 in ln V), and the shape and atoms relaxed, the pressure changes by +1.42 and −1.29 GPa, which is a bulk modulus of 67.7 GPa.", "The r²SCAN gap changes by +61 meV when squeezed and by −67 meV when stretched, so dE/d ln V is −3.19 eV and dE/dP is 47.2 meV per GPa.", "The gap stays direct, so the least direct gap has nearly the same slope.", "The remaining notes are on the crystal's structure and ground state.", "The crystal lies 79 meV per atom above another structure of this formula, a measured one (COD 2300128) in space group Cmcm."]}, "run_times": {"this_property": ["r²SCAN relaxation in a fixed cell, 3 runs (6 atoms, 7×7×7 k-mesh): from 7 s (1 step) to 13 s (3 steps) on 4 vCPUs (Intel Xeon), summing to 32 s.", "r²SCAN single point with band energies, 3 runs (6 atoms, bands at 21 k-points): from 6 s (5×5×5 k-mesh) to 6 s (4×4×4 k-mesh) on 4 vCPUs (Intel Xeon), summing to 18 s.", "Together these used 3.3 vCPU-minutes."]}}